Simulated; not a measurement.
{"formula": "Lu5Ge3", "space_group": "P6_3/mcm", "property": "cell", "units": {"volume": "Å³ per atom", "a": "Å", "c": "Å"}, "notes": ["A calculated cell leaves out zero-point and thermal expansion, unless its method names them.", "The starting structure is a calculated one from the Materials Project, with 16 atoms in the primitive cell.", "A method without structure_from relaxed the crystal itself. Its time sums all of its runs on this crystal, with any search of magnetic orders. A method with structure_from starts from that ground state, whose runs its time leaves out, and so does one with relaxed_again_from, which then relaxes the crystal by its own method. Runs on elements and free atoms, which many crystals share, are mostly left out too. Machines differ, so like runs' times can differ severalfold. K-points are counted before symmetry."], "calculated": {"learned potentials": [{"method": "MACE-MPA-0 (a learned potential that was trained on PBE), at its own relaxed structure and not DFT's", "program": "UPET 0.3.1; MACE 0.3.16; ASE 3.30", "calculation": "a look by learned potentials", "values": {"volume": 23.49}, "vCPU_hours": 0.29, "longest_run": "The learned potentials MACE-MPA-0, PET-MAD, PET-OMat and PET-OMATPES, relaxation in each (32 atoms): 48 s on 4 vCPUs (AMD EPYC)", "time_is_shared_with": ["PET-MAD", "PET-OMATPES", "PET-OMat"]}, {"method": "PET-MAD (a learned potential that was trained on r²SCAN), at its own relaxed structure and not DFT's", "program": "UPET 0.3.1; MACE 0.3.16; ASE 3.30", "calculation": "a look by learned potentials", "values": {"volume": 22.72}, "vCPU_hours": 0.29, "longest_run": "The learned potentials MACE-MPA-0, PET-MAD, PET-OMat and PET-OMATPES, relaxation in each (32 atoms): 48 s on 4 vCPUs (AMD EPYC)", "time_is_shared_with": ["PET-OMATPES", "PET-OMat", "MACE-MPA-0"]}, {"method": "PET-OMat (a learned potential that was trained on PBE), at its own relaxed structure and not DFT's", "program": "UPET 0.3.1; MACE 0.3.16; ASE 3.30", "calculation": "a look by learned potentials", "values": {"volume": 23.18}, "vCPU_hours": 0.29, "longest_run": "The learned potentials MACE-MPA-0, PET-MAD, PET-OMat and PET-OMATPES, relaxation in each (32 atoms): 48 s on 4 vCPUs (AMD EPYC)", "time_is_shared_with": ["PET-MAD", "PET-OMATPES", "MACE-MPA-0"]}, {"method": "PET-OMATPES (a learned potential that was trained on r²SCAN), at its own relaxed structure and not DFT's", "program": "UPET 0.3.1; MACE 0.3.16; ASE 3.30", "calculation": "a look by learned potentials", "values": {"volume": 22.73}, "vCPU_hours": 0.29, "longest_run": "The learned potentials MACE-MPA-0, PET-MAD, PET-OMat and PET-OMATPES, relaxation in each (32 atoms): 48 s on 4 vCPUs (AMD EPYC)", "time_is_shared_with": ["PET-MAD", "PET-OMat", "MACE-MPA-0"]}], "the local density approximation": [{"method": "LDA", "program": "our DFT code", "values": {"volume": 21.36, "a": 8.092, "c": 6.028}, "vCPU_hours": 0.33, "longest_run": "Our DFT code, LDA single point with band energies (16 atoms, 175 k-points, bands at 78 k-points): 28 s on 16 vCPUs (Intel Xeon)"}], "GGAs": [{"method": "AM05", "program": "VASP 6.6.1", "values": {"volume": 22.28, "a": 8.201, "c": 6.12}}, {"method": "BLYP", "program": "our DFT code", "values": {"volume": 24.06, "a": 8.372, "c": 6.344}, "vCPU_hours": 0.64, "longest_run": "Our DFT code, BLYP single point (16 atoms, 150 k-points, spin-polarised, light settings): 32 s on 4 vCPUs (AMD EPYC)"}, {"method": "PBE", "program": "VASP 6.6.1", "values": {"volume": 23.17, "a": 8.296, "c": 6.218}}, {"method": "PBE", "program": "our DFT code", "values": {"volume": 23.14, "a": 8.293, "c": 6.217}, "vCPU_hours": 0.3, "longest_run": "Our DFT code, PBE single point (16 atoms, 150 k-points, spin-polarised, light settings): 25 s on 4 vCPUs (AMD EPYC)"}, {"method": "PBEsol", "program": "our DFT code", "values": {"volume": 22.14, "a": 8.184, "c": 6.107}, "vCPU_hours": 0.26, "longest_run": "Our DFT code, PBEsol relaxation (16 atoms, 150 k-points, 5 steps): 22 s on 16 vCPUs (Intel Xeon)"}, {"method": "PBEsol", "program": "VASP 6.6.1", "values": {"volume": 22.25, "a": 8.195, "c": 6.121}}, {"method": "revPBE", "program": "our DFT code", "values": {"volume": 23.67, "a": 8.349, "c": 6.273}, "vCPU_hours": 0.31, "longest_run": "Our DFT code, revPBE single point (16 atoms, 150 k-points, spin-polarised, light settings): 25 s on 4 vCPUs (AMD EPYC)"}, {"method": "RPBE", "program": "our DFT code", "values": {"volume": 23.86, "a": 8.37, "c": 6.294}, "vCPU_hours": 0.26, "longest_run": "Our DFT code, RPBE single point (16 atoms, 150 k-points, spin-polarised, light settings): 24 s on 4 vCPUs (AMD EPYC)"}], "GGAs with dispersion forces": [{"method": "BEEF-vdW", "program": "VASP 6.6.1", "values": {"volume": 23.32, "a": 8.316, "c": 6.23}}, {"method": "optB86b-vdW", "program": "VASP 6.6.1", "values": {"volume": 22.52, "a": 8.228, "c": 6.147}}, {"method": "optB88-vdW", "program": "VASP 6.6.1", "values": {"volume": 22.78, "a": 8.25, "c": 6.185}}, {"method": "PBE+D3", "program": "our DFT code", "values": {"volume": 22.31, "a": 8.209, "c": 6.117}, "vCPU_hours": 0.36, "longest_run": "Our DFT code, PBE+D3 single point with band energies (16 atoms, 175 k-points, bands at 78 k-points): 31 s on 16 vCPUs (Intel Xeon)"}, {"method": "rev-vdW-DF2", "program": "VASP 6.6.1", "values": {"volume": 22.6, "a": 8.233, "c": 6.159}}, {"method": "revPBE+D3", "program": "our DFT code", "values": {"volume": 22.12, "a": 8.193, "c": 6.089}, "vCPU_hours": 0.73, "longest_run": "Our DFT code, revPBE+D3 single point (32 atoms, 75 k-points, spin-polarised, light settings): 54 s on 16 vCPUs (Intel Xeon)"}, {"method": "rVV10", "program": "VASP 6.6.1", "values": {"volume": 23.31, "a": 8.32, "c": 6.222}}, {"method": "vdW-DF-cx", "program": "VASP 6.6.1", "values": {"volume": 22.25, "a": 8.197, "c": 6.117}}, {"method": "vdW-DF2", "program": "VASP 6.6.1", "values": {"volume": 24.57, "a": 8.44, "c": 6.373}}, {"method": "vdW-DF3-opt2", "program": "VASP 6.6.1", "values": {"volume": 22.53, "a": 8.225, "c": 6.152}}], "meta-GGAs": [{"method": "LAK", "program": "VASP 6.6.1", "values": {"volume": 23.41, "a": 8.325, "c": 6.241}}, {"method": "MS2", "program": "VASP 6.6.1", "values": {"volume": 22.24, "a": 8.198, "c": 6.114}}, {"method": "OFR2", "program": "VASP 6.6.1", "values": {"volume": 22.31, "a": 8.192, "c": 6.142}}, {"method": "r²SCAN", "program": "our DFT code", "values": {"volume": 22.76, "a": 8.242, "c": 6.189}, "vCPU_hours": 0.79, "longest_run": "Our DFT code, r²SCAN single point (32 atoms, 75 k-points, spin-polarised, light settings): 1.8 min on 4 vCPUs (AMD EPYC)"}, {"method": "r²SCAN", "program": "VASP 6.6.1", "values": {"volume": 23.12, "a": 8.279, "c": 6.233}}, {"method": "r²SCAN", "program": "ABINIT 10.8.3", "values": {"volume": 22.74, "a": 8.24, "c": 6.187}}, {"method": "r²SCAN+D3", "program": "our DFT code", "values": {"volume": 22.4, "a": 8.206, "c": 6.145}, "vCPU_hours": 0.86, "longest_run": "Our DFT code, r²SCAN+D3 single point (32 atoms, 75 k-points, spin-polarised, light settings): 50 s on 16 vCPUs (AMD EPYC)"}, {"method": "r²SCAN+D4", "program": "our DFT code", "values": {"volume": 22.6, "a": 8.226, "c": 6.17}, "vCPU_hours": 1.1, "longest_run": "Our DFT code, r²SCAN+D4 single point with band energies (16 atoms, 175 k-points, bands at 78 k-points): 61 s on 16 vCPUs (Intel Xeon)"}, {"method": "r²SCAN+rVV10", "program": "our DFT code", "values": {"volume": 22.47, "a": 8.215, "c": 6.151}, "vCPU_hours": 1.2, "longest_run": "Our DFT code, r²SCAN+rVV10 single point (32 atoms, 75 k-points, spin-polarised, light settings): 50 s on 16 vCPUs (Intel Xeon)"}, {"method": "SCAN", "program": "VASP 6.6.1", "values": {"volume": 22.3, "a": 8.194, "c": 6.134}}], "hybrid functionals": [{"method": "B3LYP", "program": "our DFT code", "values": {"volume": 23.79, "a": 8.343, "c": 6.315}, "vCPU_hours": 4.2, "longest_run": "Our DFT code, B3LYP relaxation (16 atoms, 36 k-points, 5 steps): 6.5 min on 32 vCPUs (Intel Xeon)"}, {"method": "HSE06", "program": "our DFT code", "values": {"volume": 23.22, "a": 8.296, "c": 6.234}, "vCPU_hours": 3.7, "longest_run": "Our DFT code, HSE06 relaxation (16 atoms, 36 k-points, 5 steps): 5.4 min on 32 vCPUs (Intel Xeon)"}, {"method": "HSE06", "program": "VASP 6.6.1", "values": {"volume": 23.27, "a": 8.3, "c": 6.24}}, {"method": "HSE06+D3", "program": "our DFT code", "values": {"volume": 22.08, "a": 8.179, "c": 6.097}, "vCPU_hours": 4.3, "longest_run": "Our DFT code, HSE06+D3 relaxation (16 atoms, 36 k-points, 6 steps): 12 min on 16 vCPUs (Intel Xeon)"}, {"method": "HSEsol", "program": "our DFT code", "values": {"volume": 22.52, "a": 8.22, "c": 6.159}, "vCPU_hours": 2.3, "longest_run": "Our DFT code, HSEsol relaxation (16 atoms, 36 k-points, 4 steps): 2.8 min on 32 vCPUs (AMD EPYC)"}, {"method": "PBE0", "program": "our DFT code", "values": {"volume": 23.17, "a": 8.292, "c": 6.226}, "vCPU_hours": 5.0, "longest_run": "Our DFT code, PBE0 relaxation (16 atoms, 36 k-points, 5 steps): 8.0 min on 32 vCPUs (AMD EPYC)"}, {"method": "r²SCAN0", "program": "our DFT code", "values": {"volume": 22.99, "a": 8.266, "c": 6.216}, "vCPU_hours": 3.7, "longest_run": "Our DFT code, r²SCAN0 relaxation (16 atoms, 36 k-points, 4 steps): 5.5 min on 32 vCPUs (Intel Xeon)"}, {"method": "r²SCANh", "program": "our DFT code", "values": {"volume": 22.86, "a": 8.255, "c": 6.199}, "vCPU_hours": 5.6, "longest_run": "Our DFT code, r²SCANh relaxation (16 atoms, 36 k-points, 4 steps): 8.9 min on 32 vCPUs (Intel Xeon)"}]}, "without_a_value": [{"methods": ["revTPSS in VASP"], "why": "Our set-up doesn't run it."}, {"methods": ["r²SCAN-L in VASP"], "why": "Our set-up doesn't run it."}]}